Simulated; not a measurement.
{"formula": "HgGe(PO4)2", "space_group": "C2/m", "property": "band gap", "method": {"name": "HSE06, without phonons or spin–orbit coupling, but for the values that name the coupling", "program": "dft", "known_error": "In our tests on crystals other than halides to which it gave 4 to 6 eV, HSE06 missed 14 measured band gaps by 0.4 eV on average, nearly always too narrow, and 28 edges of absorption by as much, either way."}, "notes": ["The change that spin–orbit coupling makes to the gap is from HSE06 made self-consistent with it.", "Coordinates of k are in the reciprocal axes of the conventional cell."], "values": {"band_gap_eV": 4.45, "gap_type": "indirect", "valence_top_at": "zone-boundary point k = (1, 0, 0)", "conduction_bottom_at": "Γ", "least_direct_gap_eV": 4.68, "least_direct_gap_at": "Γ", "band_gap_with_spin_orbit_eV": 4.46, "least_direct_gap_with_spin_orbit_eV": 4.69}, "structure": {"cell": {"a": 7.988, "b": 5.127, "c": 7.398, "beta": 96.79}, "sites": [["Hg", "2a", 0, 0, 0], ["Ge", "2c", 0, 0, 0.5], ["P", "4i", 0.3342, 0, 0.2992], ["O", "4i", 0.2192, 0, 0.4483], ["O", "4i", 0.2475, 0, 0.1034], ["O", "8j", 0.0517, 0.2552, 0.682]], "relaxed_in": "r²SCAN", "starting_structure": "a calculated one, made by putting other elements into a structure from the Materials Project or the Crystallography Open Database and relaxing it with the learned potential PET-OMat"}, "ground_state": {"method": "r²SCAN", "program": "dft", "energy_above_hull_meV_per_atom": 0, "band_gap_eV": 3.16, "band_gap_with_spin_orbit_eV": 3.17, "magnetic_order": "none"}, "run_times": {"this_property": ["HSE06 single point with band energies, 2 runs (12 atoms): 6 s (30 k-points, bands at 1 k-point) and 14 s (36 k-points, bands at 3 k-points) on 16 vCPUs.", "HSE06+SOC single point with band energies (12 atoms, 30 k-points, bands at 1 k-point): 71 s on 16 vCPUs (Intel Xeon).", "Together these used 24 vCPU-minutes."]}}